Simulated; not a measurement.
{"formula": "BaVO3Cl", "space_group": "Pnma", "property": "surface energy and band edges", "of": {"face": "(1 0 1)", "termination": "Cl, with Ba at 0.42 Å beneath it as cut"}, "method": {"name": "r²SCAN on a slab, with HSE06 for the band edges that are marked so", "program": "dft", "known_error": "In our tests on ten faces, ionisation energies were on average 0.4 eV off in HSE06 and 0.8 in r²SCAN, and up to 1.1 and 1.7 too low (MgO), and seven faces' affinities 0.3 and 0.4 eV off on average, and up to 0.9 and 1.2; the surface energy is untested."}, "notes": ["The band edges are the crystal's own, and leave out the face's states in the gap.", "The cut breaks 8.9 Ba–Cl (3.16 to 3.21 Å) and 8.9 Ba–O (2.86 to 2.88 Å) bonds per nm², for the two new faces together.", "The slab is bare and stoichiometric. A learned potential (PET-OMat) chose its cut and starting positions, from which r²SCAN relaxed it, with its middle held. A reconstruction may have been missed.", "The remaining notes are on the crystal's structure and ground state.", "In our tests on thirteen oxides of pentavalent V, the gap in r²SCAN was from 13% narrower than the measured one to 30% wider, and more often wider."], "values": {"surface_energy_J_per_m2": 0.47, "ionisation_energy_eV": 7.11, "electron_affinity_eV": 4.59, "ionisation_energy_hse06_eV": 7.74, "electron_affinity_hse06_eV": 4.1, "gap_at_face_eV": 1.85, "filled_surface_states_above_valence_top_eV": 0.66, "tensile_surface_stress_averaged_over_directions_N_per_m": 0.5, "outer_atoms_move_out_from_slab_middle_A": {"Cl": -0.09}}, "structure": {"cell": {"a": 10.516, "b": 5.271, "c": 7.387}, "sites": [["Ba", "4c", 0.1958, 0.25, 0.0972], ["V", "4c", 0.0428, 0.25, 0.5485], ["O", "4c", 0.143, 0.25, 0.7142], ["O", "8d", 0.0932, 0.5073, 0.4058], ["Cl", "4c", 0.3956, 0.25, 0.4251]], "relaxed_in": "r²SCAN", "starting_structure": "a calculated one from the Materials Project", "slab": {"atoms": 72, "thickness_A": 18.1, "surface_cell": {"a": 5.27, "b": 12.85, "gamma": 90.0}}}, "ground_state": {"method": "r²SCAN", "program": "dft", "energy_above_hull_meV_per_atom": 0, "magnetic_order": "none"}, "run_times": {"this_property": ["The learned potential PET-OMat, first guess at the structure, which DFT may not use (24 atoms): 8 s on 4 vCPUs (AMD EPYC).", "The learned potential PET-OMat, screening and relaxations of candidate slabs, 3 runs (at most 128 atoms): from 49 s (1 face) to 9.9 min (12 faces) on 16 vCPUs, summing to 14 min.", "r²SCAN relaxation in a fixed cell, 6 runs (cell with vacuum): from 16 s (24 atoms, 12 k-points, 5 steps) to 63 s (72 atoms, 8 k-points, 7 steps) on 16 vCPUs (AMD EPYC), summing to 3.5 min.", "r²SCAN single point, 8 runs: from 14 s (24 atoms, 36 k-points) to 56 s (48 atoms, 8 k-points, cell with vacuum) on 4 vCPUs (AMD EPYC), summing to 3.8 min.", "r²SCAN single point, 4 runs (cell with vacuum): from 18 s (48 atoms, 12 k-points) to 39 s (72 atoms, 8 k-points) on 16 vCPUs (AMD EPYC), summing to 1.7 min.", "r²SCAN single point with band energies, 3 runs (cell with vacuum): from 43 s (48 atoms, 12 k-points, bands at 22 k-points) to 65 s (72 atoms, 8 k-points, bands at 18 k-points) on 16 vCPUs (AMD EPYC), summing to 2.9 min.", "r²SCAN single point with band energies, 2 runs (24 atoms, bands at 1 k-point): 15 s (16 k-points) and 18 s (45 k-points) on 4 vCPUs (AMD EPYC).", "HSE06 single point with band energies (24 atoms, 45 k-points, bands at 3 k-points): 40 s on 16 vCPUs (AMD EPYC).", "HSE06 single point, 3 runs (cell with vacuum): from 46 s (24 atoms, 6 k-points) to 96 s (48 atoms, 6 k-points) on 16 vCPUs (AMD EPYC), summing to 3.3 min.", "Together these used 7.4 vCPU-hours.", "These runs were for 3 cuts of its faces together."]}}